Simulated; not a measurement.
{"material": "amorphous Y₀.₇Ge₀.₃O₁.₆₅ on GaN", "family": "amorphous insulators on GaN and silicon carbide", "design": {"channel": "GaN", "host": "Y", "guest": "Ge", "share": 0.3, "nitrogen": 0}, "what": "one cell of amorphous Y₀.₇Ge₀.₃O₁.₆₅", "formula": "Y28Ge12O66", "method": "Quenched from the melt with the learned potential PET-MAD, which also gave the vibrations, and relaxed with its cell in r²SCAN (our DFT code). The gap with vibrations is from one snapshot, so its difference from the gap at rest is noisy. A gap is at Γ. It passes over one filled level for every 20 anions, and up to as many empty ones that are spread over fewer than ten atoms. The optical permittivity is from r²SCAN in VASP.", "check_against_measurements": {"summary": "Barriers for holes were compared with 18 photoemission values from three groups, mostly of simple oxides on GaN. A change of insulator within one group's values was 0.63 eV off, against 1.03 eV for predicting no change, but among the metal oxides alone it was hardly better than predicting no change. Barriers for electrons failed the same check (1.6 eV off, no better than no change), and oxynitrides, the interface's own dipole and the other properties are unchecked.", "properties": {"barrier for holes": {"bar": "missed, with an error in a change of 0.63 eV, where 0.5 was allowed and predicting no change gives 1.03", "least_change_taken_as_resolved": "0.65 eV"}}, "failed": {"barrier for electrons": "an error in a change of 1.63 eV, against a bar of 0.50 and 1.60 for predicting no change"}}, "known_limit": "Against 12 measured cases on GaN and SiC, ten of this method's conduction edges were within about 0.8 eV, as often high as low. MgO's was about 3 eV too low, and that of an oxide of Al and Ti 1.5 eV too high. So a change in the barrier for electrons between insulators was no better than predicting none.", "caveats": ["By our own rule, a cell is partly crystallised if its cations' strongest Bragg peak is over half a perfect crystal's. Glassy ones have 0.15 to 0.4 of it, and some lie between.", "The hybrid's gaps of these glasses can miss those of real films by about 2 eV either way. Silica's is 9.9 eV against a measured 8.9 (Afanas'ev and Stesmans, 2000), and MgO's barriers on GaN are 2.3 eV for holes and 0.1 for electrons, against a measured 1.2 and 2.8 (Supardan and colleagues, 2019)."], "quench_ps": 13.8, "partly_crystallised": false, "density_g_cm3": 4.764, "optical_permittivity_zz": 3.438, "gap_ev": {"r2scan": 3.686, "hse06": 4.744, "dielectric_dependent_pbe0": 5.873, "dielectric_dependent_pbe0_with_vibrations": 5.419}, "cations": {"Ge": {"anions_around": 4.167, "median_bond_angstrom": 1.767}, "Y": {"anions_around": 6.571, "median_bond_angstrom": 2.313}}, "largest_force_left_ev_angstrom": 0.037, "structure_from_learned_potential": {"lattice_angstrom": [[11.571, 0.0, 0.0], [0.0, 11.571, 0.0], [0.0, 0.0, 11.571]], "sites_fractional": [["O", 0.4614, 0.025, 0.8112], ["O", 0.8278, 0.3502, 0.4996], ["O", 0.948, 0.6557, 0.6213], ["O", 0.2085, 0.0242, 0.7233], ["O", 0.3319, 0.6194, 0.3319], ["O", 0.9339, 0.3374, 0.0065], ["Ge", 0.4795, 0.1872, 0.5892], ["Y", 0.2105, 0.4464, 0.2026], ["Y", 0.097, 0.0056, 0.5352], ["Ge", 0.1311, 0.9823, 0.8492], ["Ge", 0.0296, 0.7862, 0.6774], ["Ge", 0.3469, 0.0209, 0.3337], ["Y", 0.7302, 0.2317, 0.4035], ["O", 0.5264, 0.4962, 0.8243], ["O", 0.0667, 0.5493, 0.2661], ["O", 0.2751, 0.9653, 0.4728], ["Y", 0.6943, 0.587, 0.3836], ["O", 0.6281, 0.2587, 0.232], ["O", 0.7711, 0.1709, 0.068], ["Y", 0.943, 0.4287, 0.3666], ["O", 0.8812, 0.2465, 0.277], ["O", 0.4254, 0.0707, 0.0367], ["Y", 0.3828, 0.4344, 0.974], ["Ge", 0.0387, 0.665, 0.3624], ["O", 0.2764, 0.5324, 0.8235], ["O", 0.0342, 0.5552, 0.9658], ["O", 0.098, 0.3083, 0.2858], ["O", 0.0787, 0.6821, 0.7824], ["O", 0.8936, 0.6308, 0.3886], ["Y", 0.6346, 0.7801, 0.661], ["Y", 0.1715, 0.8743, 0.1499], ["Y", 0.9145, 0.1609, 0.9638], ["O", 0.0797, 0.1801, 0.6092], ["Y", 0.2729, 0.7638, 0.4485], ["O", 0.2847, 0.5582, 0.0762], ["O", 0.0628, 0.1038, 0.3801], ["O", 0.3013, 0.3977, 0.3798], ["O", 0.0683, 0.3726, 0.7887], ["Y", 0.4233, 0.8759, 0.9452], ["O", 0.7014, 0.6181, 0.5803], ["O", 0.3337, 0.2365, 0.6145], ["O", 0.8113, 0.2029, 0.7965], ["Y", 0.9341, 0.7118, 0.9279], ["Y", 0.668, 0.3649, 0.8149], ["O", 0.3252, 0.1672, 0.3816], ["Y", 0.133, 0.5377, 0.648], ["O", 0.2522, 0.0346, 0.2129], ["Ge", 0.0156, 0.1793, 0.2586], ["O", 0.5225, 0.4797, 0.3994], ["O", 0.3287, 0.5549, 0.5719], ["Ge", 0.8184, 0.5925, 0.6755], ["O", 0.2219, 0.9734, 0.969], ["O", 0.0824, 0.1259, 0.8774], ["Y", 0.4556, 0.2851, 0.3074], ["O", 0.7793, 0.7502, 0.0302], ["O", 0.6855, 0.9376, 0.1936], ["O", 0.4956, 0.0594, 0.2897], ["O", 0.9443, 0.8914, 0.577], ["O", 0.5892, 0.7104, 0.297], ["O", 0.7221, 0.4535, 0.9674], ["Y", 0.4117, 0.6295, 0.7352], ["O", 0.3833, 0.8618, 0.3144], ["O", 0.3149, 0.7842, 0.0723], ["O", 0.169, 0.3525, 0.0191], ["O", 0.1292, 0.6344, 0.4818], ["O", 0.551, 0.7823, 0.0584], ["Y", 0.5768, 0.8869, 0.347], ["Y", 0.4354, 0.6721, 0.1751], ["Y", 0.6304, 0.6184, 0.9479], ["Y", 0.6059, 0.1046, 0.1212], ["O", 0.0621, 0.4014, 0.5388], ["O", 0.7416, 0.936, 0.7006], ["Ge", 0.0509, 0.4089, 0.9412], ["Y", 0.2399, 0.1643, 0.0703], ["O", 0.824, 0.4495, 0.7207], ["Ge", 0.4495, 0.1453, 0.9055], ["O", 0.4953, 0.0363, 0.5764], ["Ge", 0.683, 0.8595, 0.0638], ["O", 0.7074, 0.8652, 0.4865], ["O", 0.7813, 0.6814, 0.7936], ["O", 0.3171, 0.7874, 0.8148], ["Ge", 0.3811, 0.5162, 0.4336], ["Y", 0.667, 0.0784, 0.7943], ["O", 0.3328, 0.2389, 0.8926], ["Y", 0.1864, 0.2633, 0.4602], ["O", 0.6595, 0.9712, 0.9614], ["O", 0.5117, 0.5392, 0.0683], ["O", 0.1094, 0.7945, 0.3195], ["O", 0.5524, 0.2482, 0.4722], ["O", 0.5442, 0.7475, 0.8204], ["O", 0.0679, 0.786, 0.0254], ["O", 0.5803, 0.2154, 0.9352], ["Y", 0.3622, 0.9293, 0.659], ["O", 0.7749, 0.4549, 0.2805], ["O", 0.0116, 0.894, 0.803], ["O", 0.4486, 0.7749, 0.5863], ["Y", 0.765, 0.3541, 0.1224], ["Y", 0.1987, 0.224, 0.7519], ["Ge", 0.8037, 0.9544, 0.5618], ["O", 0.1572, 0.8274, 0.6045], ["O", 0.3533, 0.3103, 0.1425], ["O", 0.0434, 0.1196, 0.123], ["Y", 0.9239, 0.2941, 0.6477], ["O", 0.5674, 0.2249, 0.7092], ["O", 0.8135, 0.0967, 0.519], ["Y", 0.2062, 0.6731, 0.9421]]}, "structure_after_r2scan": {"lattice_angstrom": [[11.51, -0.126, -0.111], [-0.126, 11.666, 0.136], [-0.111, 0.136, 11.469]], "sites_fractional": [["O", 0.4529, 0.0313, 0.8189], ["O", 0.8188, 0.3546, 0.4945], ["O", 0.9429, 0.6669, 0.6159], ["O", 0.2076, 0.0236, 0.7251], ["O", 0.3343, 0.6274, 0.3343], ["O", 0.9281, 0.333, 0.9978], ["Ge", 0.4763, 0.1934, 0.5924], ["Y", 0.2023, 0.4433, 0.1924], ["Y", 0.1016, 0.0063, 0.5344], ["Ge", 0.1298, 0.9804, 0.8516], ["Ge", 0.032, 0.7853, 0.6779], ["Ge", 0.3486, 0.0242, 0.3351], ["Y", 0.7239, 0.2284, 0.4043], ["O", 0.529, 0.5006, 0.8244], ["O", 0.0707, 0.5495, 0.2668], ["O", 0.2846, 0.9684, 0.4772], ["Y", 0.6964, 0.5777, 0.3817], ["O", 0.6237, 0.2588, 0.2304], ["O", 0.7713, 0.1662, 0.0738], ["Y", 0.9419, 0.427, 0.3627], ["O", 0.8746, 0.2437, 0.2801], ["O", 0.4235, 0.0722, 0.046], ["Y", 0.3847, 0.4311, 0.9719], ["Ge", 0.0425, 0.6612, 0.3637], ["O", 0.2769, 0.5321, 0.8197], ["O", 0.038, 0.5495, 0.9666], ["O", 0.0912, 0.3086, 0.2813], ["O", 0.0811, 0.6765, 0.7802], ["O", 0.8967, 0.6227, 0.3878], ["Y", 0.6399, 0.7821, 0.6606], ["Y", 0.1887, 0.865, 0.1538], ["Y", 0.9067, 0.157, 0.961], ["O", 0.0767, 0.1788, 0.606], ["Y", 0.2765, 0.7662, 0.451], ["O", 0.2918, 0.5544, 0.0735], ["O", 0.0599, 0.1031, 0.3784], ["O", 0.296, 0.4009, 0.3728], ["O", 0.066, 0.3703, 0.7841], ["Y", 0.4333, 0.8745, 0.9461], ["O", 0.6986, 0.6209, 0.5775], ["O", 0.3289, 0.2331, 0.612], ["O", 0.802, 0.2059, 0.794], ["Y", 0.9398, 0.7083, 0.9316], ["Y", 0.6712, 0.3688, 0.8137], ["O", 0.3251, 0.1707, 0.3769], ["Y", 0.1345, 0.5323, 0.6508], ["O", 0.2482, 0.0345, 0.2147], ["Ge", 0.0078, 0.179, 0.2565], ["O", 0.5174, 0.4781, 0.3897], ["O", 0.3352, 0.5473, 0.5724], ["Ge", 0.8186, 0.5946, 0.6729], ["O", 0.2212, 0.9723, 0.9735], ["O", 0.0767, 0.1203, 0.8762], ["Y", 0.4532, 0.2939, 0.3036], ["O", 0.7874, 0.7615, 0.026], ["O", 0.6849, 0.9337, 0.1947], ["O", 0.5013, 0.0553, 0.2999], ["O", 0.9457, 0.9014, 0.5821], ["O", 0.5916, 0.7061, 0.3018], ["O", 0.7279, 0.4589, 0.9651], ["Y", 0.4148, 0.6303, 0.733], ["O", 0.3767, 0.8643, 0.3108], ["O", 0.3257, 0.7777, 0.0694], ["O", 0.1657, 0.3493, 0.0146], ["O", 0.1332, 0.6327, 0.4868], ["O", 0.5586, 0.7734, 0.0597], ["Y", 0.5757, 0.8796, 0.3479], ["Y", 0.442, 0.6608, 0.174], ["Y", 0.6353, 0.6188, 0.9478], ["Y", 0.6055, 0.1017, 0.1266], ["O", 0.0609, 0.3984, 0.5352], ["O", 0.7433, 0.9395, 0.71], ["Ge", 0.0469, 0.4057, 0.9356], ["Y", 0.2329, 0.1624, 0.0707], ["O", 0.8275, 0.4511, 0.7145], ["Ge", 0.4463, 0.1479, 0.9138], ["O", 0.509, 0.0453, 0.6005], ["Ge", 0.6859, 0.8608, 0.0627], ["O", 0.7082, 0.8815, 0.4901], ["O", 0.783, 0.6779, 0.7931], ["O", 0.3224, 0.7893, 0.8135], ["Ge", 0.3783, 0.5168, 0.4304], ["Y", 0.6518, 0.0822, 0.7822], ["O", 0.3294, 0.2384, 0.894], ["Y", 0.1841, 0.2635, 0.4561], ["O", 0.6467, 0.9714, 0.9607], ["O", 0.5185, 0.5311, 0.0702], ["O", 0.1112, 0.7926, 0.3216], ["O", 0.5482, 0.2511, 0.4722], ["O", 0.5485, 0.7499, 0.8196], ["O", 0.0789, 0.7766, 0.0291], ["O", 0.5788, 0.2197, 0.9394], ["Y", 0.3632, 0.9304, 0.6639], ["O", 0.7754, 0.4566, 0.2697], ["O", 0.015, 0.8836, 0.8076], ["O", 0.4499, 0.78, 0.5847], ["Y", 0.7616, 0.3511, 0.1189], ["Y", 0.1937, 0.2217, 0.7509], ["Ge", 0.8067, 0.965, 0.5722], ["O", 0.1587, 0.8296, 0.6037], ["O", 0.3488, 0.3107, 0.1391], ["O", 0.0366, 0.1251, 0.1206], ["Y", 0.9183, 0.2897, 0.6418], ["O", 0.5603, 0.241, 0.7126], ["O", 0.8135, 0.11, 0.5358], ["Y", 0.2117, 0.6716, 0.9396]]}, "run_times": ["r²SCAN and HSE06 on the channel's crystal in our DFT code (4 atoms): 11 s on 16 vCPUs (Intel Xeon).", "melt, quench and vibrations of the glass with PET-MAD, 6 runs (106 atoms): 1,936 to 2,156 s each on 4 vCPUs (AMD EPYC).", "r²SCAN relaxation of the glass in our DFT code, 6 runs (106 atoms): 194 to 884 s each on 16 vCPUs (Intel Xeon).", "levels of the glass in our DFT code, once with HSE06 and twice with dielectric-dependent PBE0, 6 runs (106 atoms): 244 to 779 s each on 16 vCPUs (AMD EPYC, Intel Xeon).", "melt and quench of the insulator on the channel with PET-MAD, 10 runs (283 atoms): 677 to 1,886 s each on 16 vCPUs (AMD EPYC, Intel Xeon).", "r²SCAN relaxation of the stack in our DFT code, 10 runs (373 atoms): 319 to 857 s each on 16 vCPUs (AMD EPYC, Intel Xeon)."]}